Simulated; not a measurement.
{"film": "amorphous In–Ga–Zn oxide (In:Ga:Zn = 2:2:1)", "defect": "none", "method": "Plane-wave PAW DFT in VASP 6.6.1, with the potentials In_d, Ga_d_GW, Zn, O and H, at 450 eV, in a periodic amorphous cell of about 72 metal atoms, made self-consistent at the one k-point (¼, ¼, ¼). Each run begins with a rough one in PBEsol, which in a charged cell gives a BRMIX warning, as it starts from neutral atoms. Every run is a single point at a structure that r²SCAN relaxed in our DFT code, in a cell that a learned potential had quenched. r²SCAN and LAK are meta-GGAs, and HSE06 is a screened hybrid. A shift is a core electron's binding energy, as XPS sees it, less its element's mean in the perfect cell. An initial-state shift has no hole, and is that of the depth of r²SCAN's 1s level, for the metals too. A shift with the hole comes from the cost in total energy of taking an electron from one atom's O 1s, In 3d, Ga 2p or Zn 2p shell and out of the cell, while the valence electrons relax, without spin, and the atoms and the other core electrons are held. That cost less the 1s level's depth is set against its mean over eight O, or two atoms of that metal, drawn at random from the perfect cell, and the difference is added to the initial-state shift. So a cell's drawn atoms of one element have the same mean shift in every method, and the methods' agreement on the metals is partly by construction. The crystals were relaxed in r²SCAN in VASP, and then run likewise. In, Ga and Zn count as bonded to O within 2.65, 2.35 and 2.5 Å, and to H within 2.45, 2.2 and 2.25, and H to O within 1.3.", "film's_making": "The film is modelled by 8 cubic, periodic and stoichiometric cells of 168 atoms, with no surface and no hydrogen of their own. A learned potential cooled each from a melt, at 10 K/ps from 1,900 to 700 K, at no pressure. r²SCAN relaxed the cells to zero pressure, though a cube keeps a shear stress of about 1 GPa, and aged them: it put a vacancy (neutral, and +2) or a proton at each O, or a hydride beside each metal atom, relaxed, undid that and relaxed again, and kept any form that was over 0.04 eV lower with no O–O or metal–metal bond. A wider search can still find lower ones. A sputtered or ALD film isn't made so, and its structure may differ.", "known_errors": "An initial-state shift can have the wrong sign beside a defect: in our first 450 or so defects, r²SCAN's hole added 0.4 to 1.0 eV at a hydroxyl, and took 0.3 to 1.0 eV from a metal with trapped electrons, 0.2 ± 0.1 from a hydride's metal and 0.1 ± 0.2 from an O beside a vacancy. Beside a charged defect that was alone, with no free carriers, the shifts would be roughly 0.2 eV higher for each positive charge and lower for each negative one, which can be 100% of them, and that isn't added. The few drawn atoms leave the zero of the shifts with a hole unsure by about 0.04 eV, or 8% of a shift of 0.5 eV. In five defects' cells, a cutoff of 600 eV or four k-points moved r²SCAN's shifts by at most 0.01 eV, or 2% of their mean size. Between gases, such shifts were within about 5% of those of PySCF with all electrons, though each metal had only two or three gases. No larger cell was tried, and no second code has repeated a film.", "lab_check": "Against hydroxyls' measured O 1s shifts in eight crystalline hydroxides and oxyhydroxides, r²SCAN's were 14% (0.16 eV) off on average, mostly too small, which passes our bar of 25%. LAK's and HSE06's were 12% off. In amorphous InGaZnO₄, ZnGa₂O₄ and ZnAl₂O₄, seven separations of O 1s from a metal's line, less the same in that metal's own oxide, were 92% (0.23 eV) off in r²SCAN, which misses that bar, though the sources themselves scatter by 0.1 to 0.3 eV. The shifts of metal–metal bonds in GaSe and InSe had the right sign and were 33% too small, but are too few for a test. No shift at a vacancy or a hydride was checked.", "series": "XPS shifts: perfect cells of amorphous In–Ga–Zn oxide (In:Ga:Zn = 2:2:1)", "cell": {"name": "cell 1", "atoms": "In28 Ga28 Zn14 O98", "side_Å": 12.92, "film's_density_g/cm³": 5.88}, "atoms": [{"line": "In 3d of atom 20", "neighbours": "O at 2.07, 2.08, 2.19, 2.29, 2.31 and 2.34 Å; nearest metal Ga at 3.20 Å", "initial-state_shift_in_r²SCAN_eV": 0.14, "shift_with_the_hole_eV": {"r²SCAN": 0.15, "LAK": 0.14, "HSE06": 0.15}}, {"line": "In 3d of atom 26", "neighbours": "O at 2.12, 2.13, 2.13, 2.14, 2.34 and 2.61 Å; nearest metal Ga at 3.18 Å", "initial-state_shift_in_r²SCAN_eV": 0.23, "shift_with_the_hole_eV": {"r²SCAN": 0.22, "LAK": 0.23, "HSE06": 0.22}}, {"line": "Ga 2p of atom 35", "neighbours": "O at 1.80, 1.82, 1.85 and 1.93 Å; nearest metal In at 2.97 Å", "initial-state_shift_in_r²SCAN_eV": -0.05, "shift_with_the_hole_eV": {"r²SCAN": -0.01, "LAK": -0.02, "HSE06": -0.01}}, {"line": "Ga 2p of atom 45", "neighbours": "O at 1.84, 1.86, 1.88, 2.00 and 2.24 Å; nearest metal In at 2.83 Å", "initial-state_shift_in_r²SCAN_eV": -0.04, "shift_with_the_hole_eV": {"r²SCAN": -0.08, "LAK": -0.07, "HSE06": -0.09}}, {"line": "Zn 2p of atom 58", "neighbours": "O at 1.91, 1.93, 1.98 and 2.08 Å; nearest metal Zn at 2.87 Å", "initial-state_shift_in_r²SCAN_eV": 0.21, "shift_with_the_hole_eV": {"r²SCAN": 0.2, "LAK": 0.18, "HSE06": 0.22}}, {"line": "Zn 2p of atom 66", "neighbours": "O at 1.87, 1.98, 2.02 and 2.03 Å; nearest metal Zn at 3.08 Å", "initial-state_shift_in_r²SCAN_eV": -0.02, "shift_with_the_hole_eV": {"r²SCAN": -0.02, "LAK": 0.0, "HSE06": -0.03}}, {"line": "O 1s of atom 85", "neighbours_(and_how_many_O_each_metal_has)": "Ga at 1.89 Å (4 O), In at 2.12 Å (6 O), In at 2.31 Å (5 O)", "initial-state_shift_in_r²SCAN_eV": 0.52, "shift_with_the_hole_eV": {"r²SCAN": 0.32, "LAK": 0.35, "HSE06": 0.33}}, {"line": "O 1s of atom 99", "neighbours_(and_how_many_O_each_metal_has)": "Ga at 1.84 Å (4 O), Ga at 1.90 Å (5 O), In at 2.34 Å (6 O)", "initial-state_shift_in_r²SCAN_eV": 0.35, "shift_with_the_hole_eV": {"r²SCAN": 0.44, "LAK": 0.45, "HSE06": 0.45}}, {"line": "O 1s of atom 117", "neighbours_(and_how_many_O_each_metal_has)": "Ga at 1.88 Å (4 O), In at 2.09 Å (5 O), In at 2.18 Å (6 O)", "initial-state_shift_in_r²SCAN_eV": 0.24, "shift_with_the_hole_eV": {"r²SCAN": 0.2, "LAK": 0.22, "HSE06": 0.22}}, {"line": "O 1s of atom 122", "neighbours_(and_how_many_O_each_metal_has)": "Ga at 1.81 Å (4 O), Ga at 1.92 Å (5 O), In at 2.18 Å (6 O)", "initial-state_shift_in_r²SCAN_eV": 0.07, "shift_with_the_hole_eV": {"r²SCAN": 0.23, "LAK": 0.23, "HSE06": 0.22}}, {"line": "O 1s of atom 134", "neighbours_(and_how_many_O_each_metal_has)": "Zn at 1.91 Å (4 O), In at 2.14 Å (6 O), In at 2.18 Å (5 O), In at 2.25 Å (6 O)", "initial-state_shift_in_r²SCAN_eV": -0.42, "shift_with_the_hole_eV": {"r²SCAN": -0.49, "LAK": -0.54, "HSE06": -0.51}}, {"line": "O 1s of atom 141", "neighbours_(and_how_many_O_each_metal_has)": "Ga at 1.83 Å (4 O), Ga at 1.87 Å (4 O), In at 2.32 Å (6 O)", "initial-state_shift_in_r²SCAN_eV": -0.14, "shift_with_the_hole_eV": {"r²SCAN": 0.01, "LAK": 0.01, "HSE06": 0.01}}, {"line": "O 1s of atom 152", "neighbours_(and_how_many_O_each_metal_has)": "Ga at 1.88 Å (5 O), In at 2.09 Å (5 O), In at 2.23 Å (6 O)", "initial-state_shift_in_r²SCAN_eV": -0.37, "shift_with_the_hole_eV": {"r²SCAN": -0.43, "LAK": -0.44, "HSE06": -0.44}}, {"line": "O 1s of atom 166", "neighbours_(and_how_many_O_each_metal_has)": "Ga at 1.82 Å (4 O), Zn at 2.04 Å (5 O), In at 2.20 Å (6 O)", "initial-state_shift_in_r²SCAN_eV": 0.28, "shift_with_the_hole_eV": {"r²SCAN": 0.24, "LAK": 0.24, "HSE06": 0.23}}], "initial-state_shifts_of_all_its_atoms_in_r²SCAN_eV": {"In": {"atoms": 28, "standard_deviation": 0.28, "least": -0.78, "most": 0.4, "mean_by_neighbours,_where_three_or_more_have_them": {"the 12 with 5 O": -0.01, "the 15 with 6 O": -0.01}}, "Ga": {"atoms": 28, "standard_deviation": 0.23, "least": -0.53, "most": 0.46, "mean_by_neighbours,_where_three_or_more_have_them": {"the 21 with 4 O": 0.0, "the 7 with 5 O": -0.01}}, "Zn": {"atoms": 14, "standard_deviation": 0.22, "least": -0.37, "most": 0.36, "mean_by_neighbours,_where_three_or_more_have_them": {"the 11 with 4 O": 0.03, "the 3 with 5 O": -0.1}}, "O": {"atoms": 98, "standard_deviation": 0.36, "least": -0.86, "most": 1.0, "mean_by_neighbours,_where_three_or_more_have_them": {"the 7 with Ga2Zn": -0.02, "the 14 with In2Ga": -0.04, "the 11 with In2GaZn": 0.09, "the 3 with In2Zn2": 0.02, "the 5 with In3": -0.42, "the 8 with In3Ga": 0.13, "the 4 with In3Zn": -0.13, "the 15 with InGa2": 0.05, "the 6 with InGa2Zn": 0.33, "the 15 with InGaZn": -0.2, "the 3 with InGaZn2": 0.18}}}, "mean_binding_energy_of_O_1s_less_a_metal_line's,_less_the_same_in_its_crystalline_oxide_eV": {"In 3d, against In₂O₃": {"r²SCAN": 0.09, "LAK": 0.08, "HSE06": 0.05}, "Ga 2p, against β-Ga₂O₃": {"r²SCAN": -0.31, "LAK": -0.27, "HSE06": -0.31}, "Zn 2p, against ZnO": {"r²SCAN": -0.2, "LAK": -0.15, "HSE06": -0.16}}, "mean_seconds_for_one_hole_on_16_vCPUs,_with_the_last_two_starting_from_r²SCAN's_orbitals": {"the start in PBEsol": 225, "r²SCAN": 403, "LAK": 520, "HSE06": 2661}, "run_times": ["r²SCAN ground state, with core levels and field gradients, in VASP (168 atoms): 822 s on 16 vCPUs (Intel Xeon).", "single points with a core hole in r²SCAN, then LAK, then HSE06, in VASP, 14 runs (168 atoms): 2,454 to 5,363 s each on 16 vCPUs (AMD EPYC, Intel Xeon).", "LAK ground state, with core levels and field gradients, in VASP (168 atoms): 872 s on 16 vCPUs (AMD EPYC).", "HSE06 ground state, with core levels and field gradients, in VASP (168 atoms): 2,568 s on 16 vCPUs (AMD EPYC)."]}